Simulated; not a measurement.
{"formula": "CeMnPuO6", "space_group": "P4_2nm", "property": "relaxed structure and formation energy", "method": {"name": "r²SCAN+U (U = 1 eV on Ce, 1.7 eV on Mn and 1 eV on Pu)", "program": "dft", "known_error": "On 18 oxides and halides of Np and Pu in our tests, each left out of the fit of its elements' energies, it missed measured formation enthalpies by 0.04 eV per atom on average, but, partly against estimated enthalpies, it put some halides 0.05 to 0.27 too low."}, "notes": ["A learned potential took the relaxation's first steps, and DFT finished it. No distortion of lower symmetry was looked for, except any that an order of spins or orbitals brings, so the crystal may be unstable against one.", "The values with spin–orbit coupling rest on a further run, with no atom moved and the spins started along c. All the others leave it out.", "The hull is built from a list of measured and predicted phases of these elements, in the same method. Most of those were relaxed by a learned potential and then loosely by DFT, which in a few left the potential's cell as it was.", "The energies of the metals with a U, and of O₂, F₂ and Cl₂, each have a shift that is fitted to measured formation enthalpies.", "The density takes Pu's mass number as 244.", "A label such as O1 counts that element's sites, in the structure's order.", "The formation energy is relative to Ce's fitted energy, Mn's fitted energy, Pu's fitted energy and O₂'s fitted energy.", "Our list of phases has no other structure of this formula, so none was compared.", "The moments on plutonium are the spins alone, without the orbital moment, which opposes the spin and is usually as large or larger. The real moments on plutonium, and their order, may be quite different, or they may vanish.", "Plutonium has no stable isotope, so this crystal is radioactive.", "The formation energy isn't corrected for spin–orbit coupling.", "In our tests on oxides, the gap in r²SCAN with a U missed measured ones by 0.5 eV on average, and was about as often too wide as too narrow.", "r²SCAN+U can choose the wrong magnetic order, or give one to a crystal that really has none."], "caution": "Some of these results are doubtful; see the notes after them.", "structure": {"cell": {"a": 5.055, "c": 9.795}, "sites": [["Ce", "2a", 0, 0, 0], ["Mn", "2a", 0, 0, 0.3275], ["Pu", "2a", 0, 0, 0.6575], ["O", "4c", 0.1771, 0.1771, 0.4809], ["O", "4c", 0.1881, 0.1881, 0.8159], ["O", "4c", 0.1848, 0.1848, 0.1781]], "relaxed_in": "r²SCAN+U (U = 1 eV on Ce, 1.7 eV on Mn and 1 eV on Pu)", "before_relaxation": {"source": "a calculated one from the Alexandria database", "space_group": "P4_2nm", "cell": {"a": 5.06, "c": 10.121}, "sites": [["Ce", "2a", 0, 0, 0], ["Mn", "2a", 0, 0, 0.3257], ["Pu", "2a", 0, 0, 0.6593], ["O", "4c", 0.1832, 0.1832, 0.5002], ["O", "4c", 0.1868, 0.1868, 0.8134], ["O", "4c", 0.2016, 0.2016, 0.1661]]}}, "values": {"formation_energy_eV_per_atom": -2.85, "energy_above_hull_meV_per_atom": 224, "band_gap_eV": 0.9, "gap_is_direct": false, "least_direct_gap_eV": 0.91, "density_g_per_cm3": 7.1, "volume_Å3_per_atom": 13.9, "magnetic_order": "ferromagnetic", "kind_of_order_is_decided_in_this_method": true, "net_moment_μB_per_formula_unit": 7.0, "band_gap_with_spin_orbit_eV": 0.94, "dimensions_of_bonding": 3, "is_polar": true, "nearest_neighbours_Å": {"Mn–O": 1.96, "Pu–O": 2.05, "Ce–O": 2.19}, "neighbours": {"Ce": "6 O (2 at 2.19, 2 at 2.25 and 2 at 2.32 Å) [CeO₆ octahedron, angles 73 to 106°]", "Mn": "6 O (2 at 1.96, 2 at 1.97 and 2 at 2.23 Å) [MnO₆ octahedron, uneven bonds, angles 80 to 98°]", "Pu": "6 O (2 at 2.05, 2 at 2.14 and 2 at 2.26 Å) [PuO₆ octahedron, uneven bonds, angles 72 to 103°]", "O1": "1 Mn at 1.96 Å, 1 Pu at 2.14 Å and 1 Ce at 2.32 Å", "O2": "1 Pu at 2.05 Å, 1 Mn at 2.23 Å and 1 Ce at 2.25 Å", "O3": "1 Mn at 1.97 Å, 1 Ce at 2.19 Å and 1 Pu at 2.26 Å"}, "shortest_distances_of_other_pairs_Å": {"Ce–Mn": 3.21, "Mn–Pu": 3.23, "Ce–Pu": 3.35}, "lowest_mixture_of_other_formulas": [{"formula": "CePuO4", "space_group": "R-3m", "share_of_atoms": 0.667, "formation_energy_eV_per_atom": -3.693, "structure_is_from": "Alexandria"}, {"formula": "MnO2", "space_group": "P4_2/mnm", "share_of_atoms": 0.333, "formation_energy_eV_per_atom": -1.836, "structure_is_from": "the Materials Project"}], "energy_above_that_mixture_meV_per_atom": 224}, "notes_on_the_results": {"notes": ["Through its 6 O, Ce shares edges with 1 Mn and 1 Pu, and corners with 4 Mn and 4 Pu. Through its 6 O, Mn shares edges with 1 Ce and 1 Pu, and corners with 4 Ce and 4 Pu. Through its 6 O, Pu shares edges with 1 Ce and 1 Mn, and corners with 4 Ce and 4 Mn.", "The gap depends on the magnetic order: on the k-points of the final runs in r²SCAN+U, an order with opposed spins at +7.7 meV per Mn or Pu atom has a gap about 0.4 eV wider than the given order's.", "An order of the f orbitals strains the crystal by up to 0.4% and shifts atoms by up to 0.02 Å, which is averaged out in the structure that is given. Before that averaging, Pu has 6 O at 2.04 to 2.26 Å; Mn has 6 O at 1.95 to 2.25 Å.", "Occupations of the f and d shells' natural orbitals, out of 1 for each spin, with U = 1 eV on Ce and 1.7 eV on Mn and 1 eV on Pu: Ce, majority 0.17, 0.11, 0.08, 0.06, 0.04, 0.03, 0.01 and minority 0.15, 0.08, 0.07, 0.04, 0.03, 0.02, 0.00; Mn, majority 0.99 × 3, 0.96, 0.48 and minority 0.24, 0.13, 0.08, 0.07, 0.05; Pu, majority 0.99, 0.98 × 2, 0.40, 0.36, 0.23, 0.06 and minority 0.23, 0.17, 0.14, 0.09, 0.07, 0.04, 0.01. These 5f orbitals are found without spin–orbit coupling, which would mix them, so the real states are combinations of them.", "The electrons with a U may settle in several states, and this is the lowest that a search found in this cell. The orbitals with a U have less symmetry than the starting structure, and the atoms were free to follow.", "The band gap is indirect, from A to a point near k = (0.14, 0, 0.08). Both edges of the gap belong to the majority spin. The least direct gap within one spin lies at A. Here k is in the reciprocal axes of the conventional cell."]}, "run_times": {"relaxation_and_ground_state": ["The learned potential PET-OMat, first guess at the structure, which DFT may not use (18 atoms): 7 s on 4 vCPUs (Intel Xeon).", "r²SCAN+U single point, 6 runs (18 atoms, spin-polarised): from 90 s to 5.1 min (both of those: 75 k-points) on 4 vCPUs (Intel Xeon), summing to 19 min.", "r²SCAN+U single point, 22 runs (spin-polarised): from 41 s (18 atoms, 75 k-points) to 14 min (36 atoms, 32 k-points, light settings) on 16 vCPUs, summing to 2.0 h.", "r²SCAN+U single point (72 atoms, 16 k-points, spin-polarised, light settings): 17 min on 32 vCPUs (Intel Xeon).", "r²SCAN+U search for the lowest filling of the orbitals, 3 runs (18 atoms, 8 k-points, spin-polarised, light settings): 79 s to 3.0 min each on 4 vCPUs (Intel Xeon), summing to 7.1 min.", "r²SCAN+U relaxation, 10 runs (spin-polarised): from 3.8 min (18 atoms, 64 k-points, 4 steps) to 82 min (72 atoms, 12 k-points, 23 steps) on 16 vCPUs, summing to 2.9 h.", "r²SCAN+U relaxation (72 atoms, 48 k-points, spin-polarised, 9 steps): 82 min on 32 vCPUs (AMD EPYC).", "r²SCAN+U single point with band energies, 4 runs (18 atoms, spin-polarised): from 34 s (48 k-points, bands at 20 k-points) to 4.3 min (192 k-points, bands at 35 k-points) on 16 vCPUs, summing to 9.9 min.", "r²SCAN+U+SOC single point with band energies (18 atoms, 48 k-points, bands at 20 k-points): 4.1 min on 16 vCPUs (AMD EPYC).", "Together these used 136 vCPU-hours."]}}